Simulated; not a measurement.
{"material": "amorphous La₀.₆Al₀.₄O₁.₅ on 4H-SiC", "family": "amorphous insulators on GaN and silicon carbide", "design": {"channel": "4H-SiC", "host": "La", "guest": "Al", "share": 0.4, "nitrogen": 0}, "what": "one cell of amorphous La₀.₆Al₀.₄O₁.₅", "formula": "Al16La24O60", "method": "Quenched from the melt with the learned potential PET-MAD, which also gave the vibrations, and relaxed with its cell in r²SCAN (our DFT code). The gap with vibrations is from one snapshot, so its difference from the gap at rest is noisy. A gap is at Γ. It passes over one filled level for every 20 anions, and up to as many empty ones that are spread over fewer than ten atoms. The optical permittivity is from r²SCAN in VASP.", "check_against_measurements": {"summary": "Barriers for holes were compared with 18 photoemission values from three groups, mostly of simple oxides on GaN. A change of insulator within one group's values was 0.63 eV off, against 1.03 eV for predicting no change, but among the metal oxides alone it was hardly better than predicting no change. Barriers for electrons failed the same check (1.6 eV off, no better than no change), and oxynitrides, the interface's own dipole and the other properties are unchecked.", "properties": {"barrier for holes": {"bar": "missed, with an error in a change of 0.63 eV, where 0.5 was allowed and predicting no change gives 1.03", "least_change_taken_as_resolved": "0.65 eV"}}, "failed": {"barrier for electrons": "an error in a change of 1.63 eV, against a bar of 0.50 and 1.60 for predicting no change"}}, "known_limit": "Against 12 measured cases on GaN and SiC, ten of this method's conduction edges were within about 0.8 eV, as often high as low. MgO's was about 3 eV too low, and that of an oxide of Al and Ti 1.5 eV too high. So a change in the barrier for electrons between insulators was no better than predicting none.", "caveats": ["By our own rule, a cell is partly crystallised if its cations' strongest Bragg peak is over half a perfect crystal's. Glassy ones have 0.15 to 0.4 of it, and some lie between.", "The hybrid's gaps of these glasses can miss those of real films by about 2 eV either way. Silica's is 9.9 eV against a measured 8.9 (Afanas'ev and Stesmans, 2000), and MgO's barriers on GaN are 2.3 eV for holes and 0.1 for electrons, against a measured 1.2 and 2.8 (Supardan and colleagues, 2019)."], "quench_ps": 14.7, "partly_crystallised": false, "density_g_cm3": 5.241, "optical_permittivity_zz": 3.687, "gap_ev": {"r2scan": 3.877, "hse06": 4.93, "dielectric_dependent_pbe0": 5.864, "dielectric_dependent_pbe0_with_vibrations": 5.697}, "cations": {"Al": {"anions_around": 4.125, "median_bond_angstrom": 1.766}, "La": {"anions_around": 6.75, "median_bond_angstrom": 2.491}}, "largest_force_left_ev_angstrom": 0.048, "structure_from_learned_potential": {"lattice_angstrom": [[11.471, 0.0, 0.0], [0.0, 11.471, 0.0], [0.0, 0.0, 11.471]], "sites_fractional": [["Al", 0.9549, 0.074, 0.2807], ["O", 0.5909, 0.37, 0.9299], ["O", 0.3581, 0.9396, 0.683], ["La", 0.6602, 0.0528, 0.8156], ["Al", 0.1047, 0.5666, 0.4421], ["La", 0.9571, 0.3376, 0.2356], ["La", 0.4511, 0.4847, 0.4667], ["La", 0.917, 0.6691, 0.6814], ["O", 0.2651, 0.3792, 0.1376], ["O", 0.598, 0.739, 0.1608], ["O", 0.1023, 0.8247, 0.062], ["La", 0.7592, 0.7748, 0.9305], ["O", 0.0635, 0.303, 0.031], ["La", 0.271, 0.7432, 0.6576], ["O", 0.3886, 0.1042, 0.4895], ["La", 0.391, 0.7766, 0.3574], ["La", 0.2301, 0.0095, 0.1483], ["O", 0.817, 0.8868, 0.7581], ["Al", 0.726, 0.3137, 0.9909], ["La", 0.9482, 0.508, 0.9522], ["O", 0.1658, 0.5815, 0.5817], ["O", 0.1823, 0.0864, 0.6072], ["La", 0.9578, 0.1654, 0.9379], ["O", 0.0575, 0.1798, 0.3182], ["La", 0.7182, 0.8348, 0.2925], ["Al", 0.8913, 0.626, 0.19], ["O", 0.572, 0.4314, 0.6501], ["O", 0.9654, 0.7186, 0.8796], ["La", 0.7835, 0.1095, 0.5213], ["Al", 0.7522, 0.0378, 0.0922], ["Al", 0.0833, 0.8126, 0.912], ["O", 0.3371, 0.5692, 0.7743], ["La", 0.044, 0.8383, 0.4229], ["O", 0.6168, 0.2301, 0.4598], ["Al", 0.2747, 0.6146, 0.9069], ["Al", 0.2043, 0.3581, 0.0003], ["O", 0.8099, 0.6287, 0.0609], ["Al", 0.9603, 0.9387, 0.7282], ["O", 0.3847, 0.3419, 0.3453], ["O", 0.564, 0.7595, 0.8308], ["Al", 0.811, 0.5917, 0.441], ["O", 0.7523, 0.5848, 0.7937], ["O", 0.5594, 0.8863, 0.4081], ["O", 0.8934, 0.1241, 0.1479], ["O", 0.1259, 0.4417, 0.3586], ["La", 0.7904, 0.3962, 0.6977], ["La", 0.5422, 0.5515, 0.8062], ["O", 0.8546, 0.9129, 0.0748], ["O", 0.3177, 0.153, 0.246], ["O", 0.0651, 0.2971, 0.5827], ["O", 0.2069, 0.743, 0.8563], ["O", 0.9828, 0.4925, 0.7487], ["La", 0.1779, 0.4203, 0.71], ["O", 0.932, 0.7622, 0.2445], ["O", 0.0281, 0.8382, 0.6323], ["La", 0.5982, 0.8174, 0.609], ["Al", 0.2985, 0.0015, 0.5555], ["O", 0.053, 0.954, 0.8529], ["O", 0.881, 0.9864, 0.3868], ["O", 0.1095, 0.2085, 0.8037], ["O", 0.317, 0.2945, 0.918], ["O", 0.3719, 0.6399, 0.02], ["O", 0.0524, 0.9574, 0.2417], ["O", 0.4084, 0.5907, 0.2892], ["O", 0.6285, 0.0121, 0.6171], ["O", 0.4819, 0.2591, 0.1061], ["La", 0.4703, 0.8338, 0.0233], ["O", 0.0083, 0.5354, 0.158], ["Al", 0.7069, 0.3472, 0.4065], ["Al", 0.9813, 0.8634, 0.1427], ["O", 0.7385, 0.1577, 0.9867], ["Al", 0.3701, 0.2916, 0.2037], ["O", 0.8253, 0.2591, 0.3682], ["Al", 0.0667, 0.1691, 0.6606], ["O", 0.6478, 0.9477, 0.992], ["O", 0.7716, 0.389, 0.1141], ["O", 0.3891, 0.9148, 0.2091], ["La", 0.5032, 0.2325, 0.6278], ["O", 0.4852, 0.161, 0.8411], ["O", 0.9615, 0.6219, 0.4656], ["La", 0.6153, 0.5327, 0.1692], ["O", 0.7498, 0.7156, 0.5084], ["O", 0.3315, 0.3465, 0.5895], ["O", 0.674, 0.0216, 0.2234], ["O", 0.1742, 0.5014, 0.945], ["La", 0.2153, 0.2537, 0.4321], ["O", 0.608, 0.44, 0.339], ["O", 0.9403, 0.083, 0.6751], ["Al", 0.469, 0.2702, 0.9534], ["O", 0.4403, 0.6939, 0.549], ["O", 0.7828, 0.5936, 0.2917], ["La", 0.2826, 0.0799, 0.8207], ["O", 0.1702, 0.6824, 0.3572], ["O", 0.7806, 0.4537, 0.4982], ["O", 0.7143, 0.2147, 0.696], ["La", 0.5061, 0.0828, 0.3219], ["O", 0.32, 0.9747, 0.9755], ["O", 0.846, 0.3346, 0.8923], ["La", 0.2237, 0.5689, 0.1929], ["O", 0.246, 0.8841, 0.4728]]}, "structure_after_r2scan": {"lattice_angstrom": [[11.074, 0.157, -0.039], [0.157, 11.598, -0.17], [-0.039, -0.17, 11.661]], "sites_fractional": [["Al", 0.9389, 0.0903, 0.2829], ["O", 0.5907, 0.3814, 0.9295], ["O", 0.3435, 0.9485, 0.6853], ["La", 0.6707, 0.0566, 0.8096], ["Al", 0.1066, 0.5655, 0.4496], ["La", 0.9743, 0.3434, 0.2276], ["La", 0.4754, 0.4881, 0.4576], ["La", 0.9232, 0.6619, 0.6827], ["O", 0.2621, 0.3914, 0.1466], ["O", 0.597, 0.7481, 0.1337], ["O", 0.1089, 0.8164, 0.073], ["La", 0.755, 0.7713, 0.9333], ["O", 0.0688, 0.3057, 0.03], ["La", 0.271, 0.7452, 0.6621], ["O", 0.3825, 0.1019, 0.493], ["La", 0.3928, 0.7806, 0.3599], ["La", 0.2166, 0.0318, 0.1614], ["O", 0.8102, 0.8645, 0.7546], ["Al", 0.73, 0.3165, 0.9824], ["La", 0.9378, 0.5074, 0.9504], ["O", 0.1615, 0.5834, 0.5921], ["O", 0.1583, 0.0951, 0.5857], ["La", 0.9634, 0.1647, 0.9363], ["O", 0.0729, 0.1766, 0.2959], ["La", 0.7189, 0.838, 0.2668], ["Al", 0.892, 0.6265, 0.1973], ["O", 0.5766, 0.4323, 0.6376], ["O", 0.9727, 0.7155, 0.8827], ["La", 0.7953, 0.113, 0.5287], ["Al", 0.7521, 0.038, 0.0837], ["Al", 0.0875, 0.8109, 0.9244], ["O", 0.3388, 0.5663, 0.7832], ["La", 0.0411, 0.8405, 0.4268], ["O", 0.6258, 0.227, 0.4525], ["Al", 0.279, 0.6196, 0.9136], ["Al", 0.2065, 0.3719, 0.0075], ["O", 0.8105, 0.6324, 0.0692], ["Al", 0.9566, 0.9232, 0.7429], ["O", 0.3789, 0.3552, 0.352], ["O", 0.5572, 0.7575, 0.8231], ["Al", 0.8088, 0.5796, 0.441], ["O", 0.7655, 0.5783, 0.8111], ["O", 0.5701, 0.8796, 0.4041], ["O", 0.9022, 0.108, 0.1322], ["O", 0.11, 0.4304, 0.3804], ["La", 0.8095, 0.3844, 0.6789], ["La", 0.5562, 0.5516, 0.7962], ["O", 0.8455, 0.8985, 0.0873], ["O", 0.332, 0.1664, 0.2491], ["O", 0.9548, 0.2554, 0.5843], ["O", 0.2224, 0.7536, 0.8658], ["O", 0.9923, 0.4832, 0.7472], ["La", 0.1926, 0.424, 0.7245], ["O", 0.9382, 0.7607, 0.2508], ["O", 0.036, 0.8332, 0.6418], ["La", 0.6046, 0.8174, 0.6126], ["Al", 0.2858, 0.0059, 0.5569], ["O", 0.0435, 0.9483, 0.8705], ["O", 0.8785, 0.9897, 0.3887], ["O", 0.1091, 0.2145, 0.7901], ["O", 0.3151, 0.3114, 0.9144], ["O", 0.3722, 0.6444, 0.0315], ["O", 0.049, 0.9581, 0.2522], ["O", 0.4302, 0.596, 0.2838], ["O", 0.631, 0.014, 0.6168], ["O", 0.4833, 0.2809, 0.1014], ["La", 0.4562, 0.8441, 0.0199], ["O", 0.0148, 0.5358, 0.1655], ["Al", 0.7189, 0.3252, 0.3792], ["Al", 0.9841, 0.8622, 0.1523], ["O", 0.7382, 0.162, 0.9848], ["Al", 0.3771, 0.3048, 0.2089], ["O", 0.8354, 0.2249, 0.334], ["Al", 0.0404, 0.1606, 0.6638], ["O", 0.6475, 0.9546, 0.9804], ["O", 0.7874, 0.3943, 0.1002], ["O", 0.3796, 0.9186, 0.2138], ["La", 0.5068, 0.234, 0.6247], ["O", 0.4865, 0.1708, 0.8392], ["O", 0.9587, 0.6275, 0.4656], ["La", 0.6112, 0.5339, 0.158], ["O", 0.7388, 0.6705, 0.5461], ["O", 0.3214, 0.34, 0.5942], ["O", 0.669, 0.026, 0.2116], ["O", 0.1736, 0.5132, 0.9546], ["La", 0.2171, 0.2537, 0.431], ["O", 0.6166, 0.4177, 0.3104], ["O", 0.9253, 0.0666, 0.708], ["Al", 0.4703, 0.2824, 0.9513], ["O", 0.4414, 0.6948, 0.5481], ["O", 0.7736, 0.6066, 0.2962], ["La", 0.2862, 0.0904, 0.8241], ["O", 0.1794, 0.6726, 0.3669], ["O", 0.7941, 0.4322, 0.4666], ["O", 0.708, 0.2199, 0.697], ["La", 0.5088, 0.0762, 0.3285], ["O", 0.307, 0.001, 0.9844], ["O", 0.8483, 0.3294, 0.8808], ["La", 0.229, 0.5875, 0.1872], ["O", 0.2436, 0.8838, 0.4758]]}, "run_times": ["r²SCAN and HSE06 on the channel's crystal in our DFT code (8 atoms): 8 s on 16 vCPUs (Intel Xeon).", "melt, quench and vibrations of the glass with PET-MAD, 6 runs (100 atoms): 806 to 864 s each on 4 vCPUs (Intel Xeon).", "r²SCAN relaxation of the glass in our DFT code, 6 runs (100 atoms): 93 to 363 s each on 16 vCPUs (AMD EPYC, Intel Xeon).", "levels of the glass in our DFT code, once with HSE06 and twice with dielectric-dependent PBE0, 6 runs (100 atoms): 216 to 385 s each on 16 vCPUs (AMD EPYC).", "melt and quench of the insulator on the channel with PET-MAD, 10 runs (275 atoms): 606 to 1,588 s each on 16 vCPUs (AMD EPYC, Intel Xeon).", "r²SCAN relaxation of the stack in our DFT code, 10 runs (371 atoms): 227 to 747 s each on 16 vCPUs (AMD EPYC, Intel Xeon)."]}